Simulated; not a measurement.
{"formula": "AsPO4", "space_group": "P2_1/m", "property": "effective masses", "method": {"name": "r²SCAN+rVV10 without spin–orbit coupling or phonons, as the bare bands' conductivity masses, averaged over each edge's carriers at 300 K", "program": "The DFT code and BoltzTraP2 26.3.1", "known_error": "In our tests against HSE06 with spin–orbit coupling, r²SCAN's mean masses were 8% off for the electrons of 12 semiconductors and 13% off for the holes of nine, which were mostly too light."}, "notes": ["The layers lie in the ab plane.", "A carrier's mass is the harmonic mean over directions.", "The distance to the next band is the least at one k-point, among the states within 0.1 eV of the edge.", "Coordinates of k are in the reciprocal axes of the conventional cell.", "The remaining notes are on the crystal's structure and ground state.", "The gap in r²SCAN+rVV10 is typically 20 to 30% too narrow, by our tests."], "caution": "Some of these results are doubtful; see the notes after them.", "values": {"electron_mass_mₑ": 1.8, "electron_masses_by_direction_mₑ": {"at 9° from [101]": 0.96, "at 15° from [10−1]": 2.6, "along b": 3.6}, "electron_mass_within_layers_mₑ": 2.4, "electron_density_of_states_mass_mₑ": 2.2, "effective_density_of_conduction_states_at_300_K_per_cm3": 8.1e+19, "conduction_bottom_at": "zone-boundary point k = (0, 0, 0.5)", "distance_to_the_next_conduction_band_eV": 0.29, "hole_mass_mₑ": 1.1, "hole_masses_by_direction_mₑ": {"along b": 0.55, "at 5° from the normal to the ab plane": 1.5, "at 5° from a": 2.8}, "hole_mass_within_layers_mₑ": 0.92, "hole_density_of_states_mass_mₑ": 2.0, "effective_density_of_valence_states_at_300_K_per_cm3": 7.3e+19, "valence_top_at": "near k = (0, 0.42, 0.5)", "distance_to_the_next_valence_band_eV": 0.0}, "structure": {"cell": {"a": 4.553, "b": 6.55, "c": 5.065, "beta": 92.39}, "sites": [["As", "2e", 0.2092, 0.25, 0.2105], ["P", "2e", 0.717, 0.25, 0.6139], ["O", "2e", 0.3774, 0.25, 0.5465], ["O", "2e", 0.8421, 0.25, 0.3291], ["O", "4f", 0.1958, 0.5627, 0.2279]], "relaxed_in": "r²SCAN+rVV10", "starting_structure": "a calculated one from the Open Quantum Materials Database"}, "ground_state": {"method": "r²SCAN+rVV10", "program": "dft", "energy_above_hull_meV_per_atom": 23, "magnetic_order": "none"}, "notes_on_the_results": {"notes": ["A check of the slopes at some points suggests that the interpolation makes the holes about 10% too light.", "The remaining notes are on the crystal's structure and ground state.", "The crystal lies 23 meV per atom above another structure of this formula, a measured one (COD 9009805) in space group Pnma."]}, "run_times": {"this_property": ["r²SCAN+rVV10 single point with band energies, 5 runs (12 atoms, 60 k-points): from 7 s (bands at 108 k-points) to 12 s (bands at 320 k-points) on 16 vCPUs (AMD EPYC), summing to 47 s.", "r²SCAN+rVV10 single point with band energies (12 atoms, 60 k-points, bands at 1 k-point): 9 s on 4 vCPUs (AMD EPYC).", "BoltzTraP2, band interpolation and Boltzmann transport (12 atoms, 4 bands, 604 irreducible k-points): 8 s on 4 vCPUs (Intel Xeon).", "Together these used 14 vCPU-minutes."]}}